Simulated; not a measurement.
{"formula": "BeCN2", "space_group": "I-42d", "property": "electronic permittivity and Born charges", "method": {"name": "HSE06 perturbation theory, with the ions held, on the structure from r²SCAN", "program": "dft", "known_error": "In our tests of HSE06 on 19 crystals without moments, the electronic permittivity was typically 2% from the measured one, and at worst 35% too low."}, "notes": ["The indices and the reflectance, at normal incidence, hold well below the gap and above the vibrations, and the polarisability is by Clausius and Mossotti's relation. A single permittivity is a mean over directions, and the single index and the reflectance follow from the mean electronic permittivity. The principal indices are listed lowest first, and the birefringence is their spread.", "Tensors have x along a and y in the plane of a and b, and a Born tensor is that of the atom at its site's listed position, with a row for each direction of the field.", "The structure's stability wasn't tested in HSE06.", "The remaining notes are on the crystal's structure and ground state.", "The gap in r²SCAN is typically 20 to 30% too narrow, by our tests."], "caution": "The crystal's structure or ground state is in some doubt; see the notes after the results.", "values": {"electronic_permittivity": 3.47, "refractive_index": 1.86, "principal_refractive_indices": [1.685, 1.685, 2.176], "birefringence": 0.492, "reflectance_below_the_gap": 0.091, "electronic_polarisability_Å3_per_formula_unit": 4.06, "electronic_permittivity_tensor": [[2.84, 0, 0], [0, 2.84, 0], [0, 0, 4.74]], "born_charges_e": [{"site": "Be", "mean": 2.14, "tensor": [[2.05, 0, 0], [0, 1.79, -0.18], [0, -0.58, 2.58]]}, {"site": "C", "mean": 1.62, "tensor": [[0.23, 0, 0], [0, 0.74, 1.22], [0, 1.37, 3.91]]}, {"site": "N", "mean": -1.88, "tensor": [[-1.17, 0.28, -0.11], [0.26, -1.23, -0.65], [0.24, -0.86, -3.24]]}]}, "structure": {"cell": {"a": 7.723, "c": 5.052}, "sites": [["Be", "8d", 0.0525, 0.25, 0.125], ["C", "8d", 0.5624, 0.25, 0.125], ["N", "16e", 0.0708, 0.6977, 0.3977]], "relaxed_in": "r²SCAN", "starting_structure": "a guess, made by putting other elements into another crystal's structure, and relaxing or resizing it with learned potentials"}, "ground_state": {"method": "r²SCAN", "program": "dft", "energy_above_hull_meV_per_atom": 61, "magnetic_order": "none"}, "notes_on_the_results": {"notes": ["The remaining notes are on the crystal's structure and ground state.", "The crystal lies 61 meV per atom above another structure of this formula, one from our own calculations in space group Cmc2_1."]}, "run_times": {"this_property": ["HSE06 single point (16 atoms, 3×3×3 k-mesh): 20 s on 16 vCPUs (AMD EPYC).", "HSE06 DFPT permittivity and Born charges with their ground state (16 atoms, 3×3×3 k-mesh, 4×4×4 k-mesh for the field's response in a reduced basis, 3×3×3 k-mesh for the exact exchange in that response): 11 min on 16 vCPUs (Intel Xeon).", "Together these used 3.0 vCPU-hours."]}}